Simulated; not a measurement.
{"formula": "HgThV2O8", "space_group": "I-4m2", "property": "Bader charges", "method": {"name": "r²SCAN, with Bader's analysis of the density", "program": "our DFT code", "known_error": "In our tests on over 100 crystals, our DFT code's and VASP's mean charges of an element differed by 0.01 e in the median, and by about 0.3 e at most, in perchlorates, where our DFT code's match a calculation with all the electrons."}, "notes": ["Sites are numbered by element in the order of the structure's list, and are given only where an element's atoms differ by 0.05 e or more.", "A Bader charge is not an oxidation state: in a salt it's usually smaller, and in an alloy it also counts how the atoms share the space.", "Our own script averages the atoms' charges, and gives any maximum of the density on a bond between two like atoms of a non-metal or metalloid to those atoms.", "The values leave out spin–orbit coupling.", "The remaining notes are on the crystal's structure and ground state.", "In our tests on thirteen oxides of pentavalent V, the gap in r²SCAN was from 13% narrower than the measured one to 30% wider, and more often wider."], "values": {"mean_charges_e": {"Hg": 1.28, "Th": 2.89, "V": 2.27, "O": -1.09}, "charges_of_unlike_sites_e": {"V1": 2.29, "V2": 2.24}, "mean_basin_volumes_Å3": {"Hg": 17.0, "Th": 17.0, "V": 7.5, "O": 15.2}}, "structure": {"cell": {"a": 7.234, "c": 6.524}, "sites": [["Hg", "2a", 0, 0, 0], ["Th", "2c", 0, 0.5, 0.25], ["V", "2b", 0, 0, 0.5], ["V", "2d", 0, 0.5, 0.75], ["O", "8i", 0.1883, 0, 0.6576], ["O", "8i", 0.3203, 0, 0.0783]], "relaxed_in": "r²SCAN", "starting_structure": "a calculated one, made by putting other elements into a structure from the Materials Project or the Crystallography Open Database and relaxing it with the learned potential PET-OMat"}, "ground_state": {"method": "r²SCAN", "program": "our DFT code", "energy_above_hull_meV_per_atom": 0, "magnetic_order": "none"}, "run_times": {"this_property": ["Our DFT code, r²SCAN single point with Bader charges (12 atoms, 6×6×6 k-mesh): 21 s on 4 vCPUs (Intel Xeon)."]}}